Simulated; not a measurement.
{"formula": "In9SnTe6", "space_group": "I4/m", "property": "Bader charges", "method": {"name": "r²SCAN+rVV10, with Bader's analysis of the density", "program": "our DFT code", "known_error": "In our tests on over 100 crystals, our DFT code's and VASP's mean charges of an element differed by 0.01 e in the median, and by about 0.3 e at most, in perchlorates, where our DFT code's match a calculation with all the electrons."}, "notes": ["Sites are numbered by element in the order of the structure's list, and are given only where an element's atoms differ by 0.05 e or more.", "A Bader charge is not an oxidation state: in a salt it's usually smaller, and in an alloy it also counts how the atoms share the space.", "Our own script averages the atoms' charges, and gives any maximum of the density on a bond between two like atoms of a non-metal or metalloid to those atoms.", "Electrons between the atoms, as in an electride, count as an atom's unless the density has a maximum there.", "The values leave out spin–orbit coupling."], "values": {"mean_charges_e": {"In": 0.44, "Sn": 0.58, "Te": -0.76}, "charges_of_unlike_sites_e": {"In1": 0.55, "In2": 0.43}, "mean_basin_volumes_Å3": {"In": 26.1, "Sn": 23.5, "Te": 36.9}}, "structure": {"cell": {"a": 8.759, "c": 12.499}, "sites": [["In", "2a", 0, 0, 0], ["In", "16i", 0.1199, 0.3292, 0.333], ["Sn", "2b", 0, 0, 0.5], ["Te", "4e", 0, 0, 0.2529], ["Te", "8h", 0.1693, 0.3411, 0]], "relaxed_in": "r²SCAN+rVV10", "starting_structure": "a calculated one, made by putting other elements into a structure from the Materials Project or the Crystallography Open Database and relaxing it with the learned potential PET-OMat"}, "ground_state": {"method": "r²SCAN+rVV10", "program": "our DFT code", "energy_above_hull_meV_per_atom": 91, "magnetic_order": "none"}, "run_times": {"this_property": ["Our DFT code, r²SCAN+rVV10 single point with Bader charges (16 atoms, 200 k-points): 16 s on 16 vCPUs (AMD EPYC)."]}}